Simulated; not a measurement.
{"series": "Core levels after adsorption of Sn(OMe)4 on the metals, nitrides and oxides that meet in selective deposition", "what_changes": "the surface", "about": "These values are gathered from the members' own records, and the series may have further members that aren't given here. A pair of members is compared in the methods that have both. The methods disagree on it if two put it in opposite orders, each by more than any stated margin, and it's otherwise too close to tell if one is within that margin. Signs are counted likewise. A percentage is null where the mean size is within the margin. Agreement between methods doesn't show that they're right.", "quantities": [{"quantity": "shift from free Sn(OMe)4's Sn bonded to 4 O, in eV", "methods_and_checks": ["Plane-wave PAW DFT in VASP 6.6.1, as the difference of total energies with and without a core hole, corrected on a surface for the hole's periodic images. Each functional takes the same structure, which r²SCAN+rVV10 in our DFT code relaxed, mostly from a learned potential's proposal. Each element's binding energies are tied to one measured line, so the functionals' agreement on their size shows little, and it's their changes between members that test them. The runs have a frozen core, and on our test molecules r²SCAN's 2p shifts of Al, Si, P and S were on average 6 to 7% larger than all-electron PySCF's, by up to 0.6 eV, and some metals' were off by as large a share or more. A small shift whose initial- and final-state parts nearly cancel can be off by a larger one. A member with unlike atoms of an element gives the sort that its note names. Unless the quantity names an element, that atom can be of another element from one member to the next, as the one that binds comes first. Outside metals each face has its own zero, its vacuum level, so a change of binding energy between faces includes that of their potentials, and spectra wouldn't show it as it stands. Members can differ in their site and coverage, and their own records have the known errors."], "members": [{"member": "bare Cu(111)", "note": "3d5/2 of Sn in Sn(OMe)4, bonded to 4 O, and to Cu of the surface; counted from free Sn(OMe)4's Sn bonded to 4 O; its own record has a doubt; its sort is unchecked against measurements", "r²SCAN": -2.51, "RPBE": -2.58, "PBEsol": -2.39}, {"member": "hydroxylated α-Al₂O₃(0001), with 15.3 bridging OH per nm²", "note": "3d5/2 of Sn in Sn(OMe)4, bonded to 4 O, and to O of the surface; counted from free Sn(OMe)4's Sn bonded to 4 O; its sort is unchecked against measurements", "r²SCAN": -1.42, "HSE06": -1.42, "PBEsol": -1.46}, {"member": "α-cristobalite SiO₂(101) with 4.9 single silanols per nm²", "note": "3d5/2 of Sn in Sn(OMe)4, bonded to 4 O, and to 2 O of the surface; counted from free Sn(OMe)4's Sn bonded to 4 O; its sort is unchecked against measurements", "r²SCAN": -0.2, "HSE06": -0.21, "PBEsol": -0.26}], "agreement": {"margin": 0.1, "all methods": {"on_each_member's_sign": {"agree": 3, "disagree": 0}, "on_each_pair's_order": {"agree": 3, "disagree": 0}}, "PBEsol against r²SCAN": {"on_each_member's_sign": {"agree": 3, "disagree": 0}, "on_each_pair's_order": {"agree": 3, "disagree": 0}, "mean_difference": 0.00667, "mean_absolute_difference_as_percent_of_the_mean_size": 5.3, "mean_absolute_difference_in_changes_between_members_as_percent_of_their_mean_size": 7.8}, "HSE06 against r²SCAN": {"on_each_member's_sign": {"agree": 2, "disagree": 0}, "on_each_pair's_order": {"agree": 1, "disagree": 0}, "mean_difference": -0.005, "mean_absolute_difference_as_percent_of_the_mean_size": 0.6, "mean_absolute_difference_in_changes_between_members_as_percent_of_their_mean_size": 0.8}}}, {"quantity": "shift from free Sn(OMe)4's O bonded to C and Sn, in eV", "methods_and_checks": ["Plane-wave PAW DFT in VASP 6.6.1, as the difference of total energies with and without a core hole, corrected on a surface for the hole's periodic images. Each functional takes the same structure, which r²SCAN+rVV10 in our DFT code relaxed, mostly from a learned potential's proposal. Each element's binding energies are tied to one measured line, so the functionals' agreement on their size shows little, and it's their changes between members that test them. The runs have a frozen core, and on our test molecules r²SCAN's 2p shifts of Al, Si, P and S were on average 6 to 7% larger than all-electron PySCF's, by up to 0.6 eV, and some metals' were off by as large a share or more. A small shift whose initial- and final-state parts nearly cancel can be off by a larger one. A member with unlike atoms of an element gives the sort that its note names. Unless the quantity names an element, that atom can be of another element from one member to the next, as the one that binds comes first. Outside metals each face has its own zero, its vacuum level, so a change of binding energy between faces includes that of their potentials, and spectra wouldn't show it as it stands. Members can differ in their site and coverage, and their own records have the known errors."], "members": [{"member": "bare Cu(111)", "note": "1s of O in Sn(OMe)4, bonded to C and Sn, and to 2 Cu of the surface; counted from free Sn(OMe)4's O bonded to C and Sn; its own record has a doubt; its sort is unchecked against measurements", "r²SCAN": -1.94, "RPBE": -2.03, "PBEsol": -1.81}, {"member": "hydroxylated α-Al₂O₃(0001), with 15.3 bridging OH per nm²", "note": "1s of O in Sn(OMe)4, bonded to C and Sn; counted from free Sn(OMe)4's O bonded to C and Sn; its sort is unchecked against measurements", "r²SCAN": -1.68, "HSE06": -1.73, "PBEsol": -1.68}, {"member": "α-cristobalite SiO₂(101) with 4.9 single silanols per nm²", "note": "1s of O in Sn(OMe)4, bonded to C and Sn; counted from free Sn(OMe)4's O bonded to C and Sn; its sort is unchecked against measurements", "r²SCAN": -0.47, "HSE06": -0.49, "PBEsol": -0.45}], "agreement": {"margin": 0.1, "all methods": {"on_each_member's_sign": {"agree": 3, "disagree": 0}, "on_each_pair's_order": {"agree": 3, "disagree": 0}}, "PBEsol against r²SCAN": {"on_each_member's_sign": {"agree": 3, "disagree": 0}, "on_each_pair's_order": {"agree": 3, "disagree": 0}, "mean_difference": 0.05, "mean_absolute_difference_as_percent_of_the_mean_size": 3.7, "mean_absolute_difference_in_changes_between_members_as_percent_of_their_mean_size": 8.8}, "HSE06 against r²SCAN": {"on_each_member's_sign": {"agree": 2, "disagree": 0}, "on_each_pair's_order": {"agree": 1, "disagree": 0}, "mean_difference": -0.035, "mean_absolute_difference_as_percent_of_the_mean_size": 3.3, "mean_absolute_difference_in_changes_between_members_as_percent_of_their_mean_size": 2.5}}}, {"quantity": "shift from free Sn(OMe)4's C bonded to 3 H and O, in eV", "methods_and_checks": ["Plane-wave PAW DFT in VASP 6.6.1, as the difference of total energies with and without a core hole, corrected on a surface for the hole's periodic images. Each functional takes the same structure, which r²SCAN+rVV10 in our DFT code relaxed, mostly from a learned potential's proposal. Each element's binding energies are tied to one measured line, so the functionals' agreement on their size shows little, and it's their changes between members that test them. The runs have a frozen core, and on our test molecules r²SCAN's 2p shifts of Al, Si, P and S were on average 6 to 7% larger than all-electron PySCF's, by up to 0.6 eV, and some metals' were off by as large a share or more. A small shift whose initial- and final-state parts nearly cancel can be off by a larger one. A member with unlike atoms of an element gives the sort that its note names. Unless the quantity names an element, that atom can be of another element from one member to the next, as the one that binds comes first. Outside metals each face has its own zero, its vacuum level, so a change of binding energy between faces includes that of their potentials, and spectra wouldn't show it as it stands. Members can differ in their site and coverage, and their own records have the known errors."], "members": [{"member": "bare Cu(111)", "note": "1s of C in Sn(OMe)4, bonded to 3 H and O; counted from free Sn(OMe)4's C bonded to 3 H and O; its own record has a doubt; its sort is unchecked against measurements. With a hole in every cell the work function is under 2 eV, so the species probably draws too many electrons.", "r²SCAN": -0.94, "RPBE": -1.0, "PBEsol": -0.89}, {"member": "hydroxylated α-Al₂O₃(0001), with 15.3 bridging OH per nm²", "note": "1s of C in Sn(OMe)4, bonded to 3 H and O; counted from free Sn(OMe)4's C bonded to 3 H and O; its sort is unchecked against measurements", "r²SCAN": -1.52, "HSE06": -1.54, "PBEsol": -1.53}, {"member": "α-cristobalite SiO₂(101) with 4.9 single silanols per nm²", "note": "1s of C in Sn(OMe)4, bonded to 3 H and O; counted from free Sn(OMe)4's C bonded to 3 H and O; its sort is unchecked against measurements", "r²SCAN": -0.53, "HSE06": -0.54, "PBEsol": -0.55}], "agreement": {"margin": 0.1, "all methods": {"on_each_member's_sign": {"agree": 3, "disagree": 0}, "on_each_pair's_order": {"agree": 3, "disagree": 0}}, "PBEsol against r²SCAN": {"on_each_member's_sign": {"agree": 3, "disagree": 0}, "on_each_pair's_order": {"agree": 3, "disagree": 0}, "mean_difference": 0.00667, "mean_absolute_difference_as_percent_of_the_mean_size": 2.7, "mean_absolute_difference_in_changes_between_members_as_percent_of_their_mean_size": 7.1}, "HSE06 against r²SCAN": {"on_each_member's_sign": {"agree": 2, "disagree": 0}, "on_each_pair's_order": {"agree": 1, "disagree": 0}, "mean_difference": -0.015, "mean_absolute_difference_as_percent_of_the_mean_size": 1.5, "mean_absolute_difference_in_changes_between_members_as_percent_of_their_mean_size": 1.0}}}, {"quantity": "shift from the substrate's own line, of a surface atom that the species has changed, in eV", "methods_and_checks": ["Plane-wave PAW DFT in VASP 6.6.1, as the difference of total energies with and without a core hole, corrected on a surface for the hole's periodic images. Each functional takes the same structure, which r²SCAN+rVV10 in our DFT code relaxed, mostly from a learned potential's proposal. Each element's binding energies are tied to one measured line, so the functionals' agreement on their size shows little, and it's their changes between members that test them. The runs have a frozen core, and on our test molecules r²SCAN's 2p shifts of Al, Si, P and S were on average 6 to 7% larger than all-electron PySCF's, by up to 0.6 eV, and some metals' were off by as large a share or more. A small shift whose initial- and final-state parts nearly cancel can be off by a larger one. A member with unlike atoms of an element gives the sort that its note names. Unless the quantity names an element, that atom can be of another element from one member to the next, as the one that binds comes first. Outside metals each face has its own zero, its vacuum level, so a change of binding energy between faces includes that of their potentials, and spectra wouldn't show it as it stands. Members can differ in their site and coverage, and their own records have the known errors."], "members": [{"member": "bare Cu(111)", "note": "2p3/2 of surface Cu bonded to 9 Cu, and to O of the species; its own record has a doubt; its sort is unchecked against measurements", "r²SCAN": -0.4, "RPBE": -0.4, "PBEsol": -0.4}, {"member": "hydroxylated α-Al₂O₃(0001), with 15.3 bridging OH per nm²", "note": "1s of surface O bonded to H and 2 Al, and to Sn of the species; its sort is unchecked against measurements", "r²SCAN": 2.37, "HSE06": 2.42, "PBEsol": 2.19}, {"member": "α-cristobalite SiO₂(101) with 4.9 single silanols per nm²", "note": "1s of surface O bonded to H and Si, and to Sn of the species; the mean of 1 at 0.79 and 1 at 1.52 in r²SCAN; its sort is unchecked against measurements", "r²SCAN": 1.16, "HSE06": 1.17, "PBEsol": 1.07}], "agreement": {"margin": 0.1, "all methods": {"on_each_member's_sign": {"agree": 3, "disagree": 0}, "on_each_pair's_order": {"agree": 3, "disagree": 0}}, "PBEsol against r²SCAN": {"on_each_member's_sign": {"agree": 3, "disagree": 0}, "on_each_pair's_order": {"agree": 3, "disagree": 0}, "mean_difference": -0.09, "mean_absolute_difference_as_percent_of_the_mean_size": 6.9, "mean_absolute_difference_in_changes_between_members_as_percent_of_their_mean_size": 6.5}, "HSE06 against r²SCAN": {"on_each_member's_sign": {"agree": 2, "disagree": 0}, "on_each_pair's_order": {"agree": 1, "disagree": 0}, "mean_difference": 0.03, "mean_absolute_difference_as_percent_of_the_mean_size": 1.7, "mean_absolute_difference_in_changes_between_members_as_percent_of_their_mean_size": 3.3}}}, {"quantity": "Sn 3d5/2 binding energy from the clean face's vacuum level, in eV", "methods_and_checks": ["Plane-wave PAW DFT in VASP 6.6.1, as the difference of total energies with and without a core hole, corrected on a surface for the hole's periodic images. Each functional takes the same structure, which r²SCAN+rVV10 in our DFT code relaxed, mostly from a learned potential's proposal. Each element's binding energies are tied to one measured line, so the functionals' agreement on their size shows little, and it's their changes between members that test them. The runs have a frozen core, and on our test molecules r²SCAN's 2p shifts of Al, Si, P and S were on average 6 to 7% larger than all-electron PySCF's, by up to 0.6 eV, and some metals' were off by as large a share or more. A small shift whose initial- and final-state parts nearly cancel can be off by a larger one. A member with unlike atoms of an element gives the sort that its note names. Unless the quantity names an element, that atom can be of another element from one member to the next, as the one that binds comes first. Outside metals each face has its own zero, its vacuum level, so a change of binding energy between faces includes that of their potentials, and spectra wouldn't show it as it stands. Members can differ in their site and coverage, and their own records have the known errors."], "members": [{"member": "hydroxylated α-Al₂O₃(0001), with 15.3 bridging OH per nm²", "note": "3d5/2 of Sn in Sn(OMe)4, bonded to 4 O, and to O of the surface; its sort is unchecked against measurements", "r²SCAN": 491.42, "HSE06": 491.58, "PBEsol": 491.19}, {"member": "α-cristobalite SiO₂(101) with 4.9 single silanols per nm²", "note": "3d5/2 of Sn in Sn(OMe)4, bonded to 4 O, and to 2 O of the surface; its sort is unchecked against measurements", "r²SCAN": 492.64, "HSE06": 492.8, "PBEsol": 492.38}], "agreement": {"margin": 0.1, "all methods": {"on_each_member's_sign": {"agree": 2, "disagree": 0}, "on_each_pair's_order": {"agree": 1, "disagree": 0}}, "HSE06 against r²SCAN": {"on_each_member's_sign": {"agree": 2, "disagree": 0}, "on_each_pair's_order": {"agree": 1, "disagree": 0}, "mean_difference": 0.16, "mean_absolute_difference_as_percent_of_the_mean_size": 0.0, "mean_absolute_difference_in_changes_between_members_as_percent_of_their_mean_size": 0.0}, "PBEsol against r²SCAN": {"on_each_member's_sign": {"agree": 2, "disagree": 0}, "on_each_pair's_order": {"agree": 1, "disagree": 0}, "mean_difference": -0.245, "mean_absolute_difference_as_percent_of_the_mean_size": 0.0, "mean_absolute_difference_in_changes_between_members_as_percent_of_their_mean_size": 2.5}}}, {"quantity": "O 1s binding energy from the clean face's vacuum level, in eV", "methods_and_checks": ["Plane-wave PAW DFT in VASP 6.6.1, as the difference of total energies with and without a core hole, corrected on a surface for the hole's periodic images. Each functional takes the same structure, which r²SCAN+rVV10 in our DFT code relaxed, mostly from a learned potential's proposal. Each element's binding energies are tied to one measured line, so the functionals' agreement on their size shows little, and it's their changes between members that test them. The runs have a frozen core, and on our test molecules r²SCAN's 2p shifts of Al, Si, P and S were on average 6 to 7% larger than all-electron PySCF's, by up to 0.6 eV, and some metals' were off by as large a share or more. A small shift whose initial- and final-state parts nearly cancel can be off by a larger one. A member with unlike atoms of an element gives the sort that its note names. Unless the quantity names an element, that atom can be of another element from one member to the next, as the one that binds comes first. Outside metals each face has its own zero, its vacuum level, so a change of binding energy between faces includes that of their potentials, and spectra wouldn't show it as it stands. Members can differ in their site and coverage, and their own records have the known errors."], "members": [{"member": "hydroxylated α-Al₂O₃(0001), with 15.3 bridging OH per nm²", "note": "1s of O in Sn(OMe)4, bonded to C and Sn; its sort is unchecked against measurements", "r²SCAN": 535.7, "HSE06": 535.68, "PBEsol": 535.8}, {"member": "α-cristobalite SiO₂(101) with 4.9 single silanols per nm²", "note": "1s of O in Sn(OMe)4, bonded to C and Sn; its sort is unchecked against measurements", "r²SCAN": 536.91, "HSE06": 536.91, "PBEsol": 537.03}], "agreement": {"margin": 0.1, "all methods": {"on_each_member's_sign": {"agree": 2, "disagree": 0}, "on_each_pair's_order": {"agree": 1, "disagree": 0}}, "HSE06 against r²SCAN": {"on_each_member's_sign": {"agree": 2, "disagree": 0}, "on_each_pair's_order": {"agree": 1, "disagree": 0}, "mean_difference": -0.01, "mean_absolute_difference_as_percent_of_the_mean_size": 0.0, "mean_absolute_difference_in_changes_between_members_as_percent_of_their_mean_size": 1.7}, "PBEsol against r²SCAN": {"on_each_member's_sign": {"agree": 2, "disagree": 0}, "on_each_pair's_order": {"agree": 1, "disagree": 0}, "mean_difference": 0.11, "mean_absolute_difference_as_percent_of_the_mean_size": 0.0, "mean_absolute_difference_in_changes_between_members_as_percent_of_their_mean_size": 1.7}}}, {"quantity": "C 1s binding energy from the clean face's vacuum level, in eV", "methods_and_checks": ["Plane-wave PAW DFT in VASP 6.6.1, as the difference of total energies with and without a core hole, corrected on a surface for the hole's periodic images. Each functional takes the same structure, which r²SCAN+rVV10 in our DFT code relaxed, mostly from a learned potential's proposal. Each element's binding energies are tied to one measured line, so the functionals' agreement on their size shows little, and it's their changes between members that test them. The runs have a frozen core, and on our test molecules r²SCAN's 2p shifts of Al, Si, P and S were on average 6 to 7% larger than all-electron PySCF's, by up to 0.6 eV, and some metals' were off by as large a share or more. A small shift whose initial- and final-state parts nearly cancel can be off by a larger one. A member with unlike atoms of an element gives the sort that its note names. Unless the quantity names an element, that atom can be of another element from one member to the next, as the one that binds comes first. Outside metals each face has its own zero, its vacuum level, so a change of binding energy between faces includes that of their potentials, and spectra wouldn't show it as it stands. Members can differ in their site and coverage, and their own records have the known errors."], "members": [{"member": "hydroxylated α-Al₂O₃(0001), with 15.3 bridging OH per nm²", "note": "1s of C in Sn(OMe)4, bonded to 3 H and O; its sort is unchecked against measurements", "r²SCAN": 290.56, "HSE06": 290.57, "PBEsol": 290.5}, {"member": "α-cristobalite SiO₂(101) with 4.9 single silanols per nm²", "note": "1s of C in Sn(OMe)4, bonded to 3 H and O; its sort is unchecked against measurements", "r²SCAN": 291.55, "HSE06": 291.57, "PBEsol": 291.47}], "agreement": {"margin": 0.1, "all methods": {"on_each_member's_sign": {"agree": 2, "disagree": 0}, "on_each_pair's_order": {"agree": 1, "disagree": 0}}, "HSE06 against r²SCAN": {"on_each_member's_sign": {"agree": 2, "disagree": 0}, "on_each_pair's_order": {"agree": 1, "disagree": 0}, "mean_difference": 0.015, "mean_absolute_difference_as_percent_of_the_mean_size": 0.0, "mean_absolute_difference_in_changes_between_members_as_percent_of_their_mean_size": 1.0}, "PBEsol against r²SCAN": {"on_each_member's_sign": {"agree": 2, "disagree": 0}, "on_each_pair's_order": {"agree": 1, "disagree": 0}, "mean_difference": -0.07, "mean_absolute_difference_as_percent_of_the_mean_size": 0.0, "mean_absolute_difference_in_changes_between_members_as_percent_of_their_mean_size": 2.0}}}]}